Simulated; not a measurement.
{"formula": "Ba3Mg4Ga4", "space_group": "Immm", "property": "electric field gradients and quadrupole couplings", "method": {"name": "r²SCAN", "program": "dft", "known_error": "In our tests on 74 crystals, 83 quadrupole couplings of various elements lay typically 10% from the measured ones, and within 25% four times in five, though small ones can be far off."}, "notes": ["The gradients are for atoms at rest. Vzz is the tensor's principal value of largest size. A coupling is the size of eQVzz/h, for the isotope's tabulated quadrupole moment Q (Stone, IAEA, INDC(NDS)-0833, 2021). A site's number counts its element's sites in the structure's order."], "caution": "Some of these results are doubtful; see the notes after them.", "structure": {"cell": {"a": 4.92, "b": 7.755, "c": 16.284}, "sites": [["Ba", "2a", 0, 0, 0], ["Ba", "4j", 0.5, 0, 0.3692], ["Mg", "8l", 0, 0.307, 0.3292], ["Ga", "4h", 0, 0.1631, 0.5], ["Ga", "4i", 0, 0, 0.2163]], "relaxed_in": "r²SCAN", "starting_structure": "a calculated one from the Alexandria database"}, "values": {"sites": {"Ba1": {"Vzz_1e21_V_per_m2": 6.48, "asymmetry": 0.77, "isotope": "137Ba", "quadrupole_coupling_size_MHz": 37.0, "highest_NQR_line_MHz": 20.2}, "Ba2": {"Vzz_1e21_V_per_m2": 12.3, "asymmetry": 0.32, "isotope": "137Ba", "quadrupole_coupling_size_MHz": 70.3, "highest_NQR_line_MHz": 35.8}, "Mg": {"Vzz_1e21_V_per_m2": -0.37, "asymmetry": 0.24, "isotope": "25Mg", "quadrupole_coupling_size_MHz": 1.8, "highest_NQR_line_MHz": 0.535}, "Ga1": {"Vzz_1e21_V_per_m2": 5.17, "asymmetry": 0.74, "Vzz_axis": "along a", "isotope": "69Ga", "quadrupole_coupling_size_MHz": 21.4, "highest_NQR_line_MHz": 11.6}, "Ga2": {"Vzz_1e21_V_per_m2": -2.29, "asymmetry": 0.49, "Vzz_axis": "along a", "isotope": "69Ga", "quadrupole_coupling_size_MHz": 9.45, "highest_NQR_line_MHz": 4.91}}}, "ground_state": {"method": "r²SCAN", "program": "dft", "energy_above_hull_meV_per_atom": 70, "magnetic_order": "none"}, "notes_on_the_results": {"notes": ["At Ga2, a coarser mesh of k-points changes the gradient by 8%.", "By Löwdin's projections, Ga1's p orbital along the axis of Vzz holds 0.71 electrons, and the two across it 0.90 each on average; Ga2's p orbital along the axis of Vzz holds 1.13 electrons, and the two across it 1.01 each on average. These counts move charge from anions to cations, so they compare only between sites with like neighbours, and to about 0.03 electron. In our tests an imbalance of under 0.2 electron followed the gradient poorly.", "At Ba1, Ba2 and Mg, a coarser mesh of k-points may change the gradient by up to a quarter, or by 0.04 × 10²¹ V/m² where it is small."]}, "run_times": {"this_property": ["r²SCAN single point with electric field gradients, 2 runs (11 atoms): 14 s (648 k-points) and 14 s (320 k-points) on 16 vCPUs.", "r²SCAN single point (11 atoms, 320 k-points): 12 s on 16 vCPUs (AMD EPYC).", "Together these used 11 vCPU-minutes."]}}